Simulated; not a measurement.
{"formula": "LaPd4Se2", "space_group": "P4_2/mnm", "property": "electric field gradients and quadrupole couplings", "method": {"name": "r²SCAN", "program": "dft", "known_error": "In our tests on 74 crystals, 83 quadrupole couplings of various elements lay typically 10% from the measured ones, and within 25% four times in five, though small ones can be far off."}, "notes": ["The gradients are for atoms at rest. Vzz is the tensor's principal value of largest size. A coupling is the size of eQVzz/h, for the isotope's tabulated quadrupole moment Q (Stone, IAEA, INDC(NDS)-0833, 2021)."], "caution": "Some of these results are doubtful; see the notes after them.", "structure": {"cell": {"a": 7.821, "c": 4.185}, "sites": [["La", "2a", 0, 0, 0], ["Pd", "8i", 0.1503, 0.5995, 0], ["Se", "4f", 0.2838, 0.2838, 0]], "relaxed_in": "r²SCAN", "starting_structure": "a calculated one from the Alexandria database"}, "values": {"sites": {"La": {"Vzz_1e21_V_per_m2": 6.48, "asymmetry": 0.21, "Vzz_axis": "along c", "isotope": "139La", "quadrupole_coupling_size_MHz": 32.3, "highest_NQR_line_MHz": 6.88}, "Pd": {"Vzz_1e21_V_per_m2": null}, "Se": {"Vzz_1e21_V_per_m2": -20.8, "asymmetry": 0.21}}}, "ground_state": {"method": "r²SCAN", "program": "dft", "energy_above_hull_meV_per_atom": 71, "magnetic_order": "none"}, "notes_on_the_results": {"notes": ["In 10²¹ V/m², Vzz comes out as +1.48 (asymmetry 0.70) at Pd. That isn't given as a value, since it's what is left of large parts that cancel, on which our codes have disagreed.", "At Se, a coarser mesh of k-points may change the gradient by up to a quarter, or by 0.04 × 10²¹ V/m² where it is small."]}, "run_times": {"this_property": ["r²SCAN single point with electric field gradients (14 atoms, 704 k-points): 33 s on 16 vCPUs (Intel Xeon).", "r²SCAN single point with electric field gradients (14 atoms, 350 k-points): 39 s on 4 vCPUs (Intel Xeon).", "Together these used 11 vCPU-minutes."]}}